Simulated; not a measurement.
{"formula": "CaLaPt10", "space_group": "Pmmm", "property": "relaxed structure and formation energy", "method": {"name": "r²SCAN", "program": "our DFT code", "known_error": "On alloys and other crystals with few anions or none in our tests, it missed measured formation enthalpies by 0.05 eV per atom and volumes by 1.5% on average. Its competing phases and elements may have used any of our builds. Put on one zero, their energies agreed within 0.13 meV per atom in nine of ten, but about one magnetic run in fifty ended in another state."}, "notes": ["A learned potential took the relaxation's first steps, and DFT finished it. No distortion of lower symmetry was looked for, except any that an order of spins or orbitals brings, so the crystal may be unstable against one.", "The values with spin–orbit coupling rest on a further run, with no atom moved. All the others leave it out. In our tests on six compounds, our DFT code and VASP differed by 0.01 eV per atom on average in the coupling's effect on the formation energy.", "The hull is built from a list of measured and predicted phases of these elements, in the same method. Most of those were relaxed by a learned potential and then loosely by DFT, which in a few left the potential's cell as it was.", "In our tests the cohesive energies of 22 transition metals missed by 0.4 eV per atom on average, and a compound carries its elements' errors in proportion.", "The states at the Fermi level are averaged over about 0.1 eV.", "A label such as Pt1 counts that element's sites, in the structure's order.", "The formation energy is relative to fcc Ca, double hcp La and fcc Pt.", "Our list of phases has no other structure of this formula, so none was compared."], "values": {"formation_energy_eV_per_atom": -0.711, "energy_above_hull_meV_per_atom": 0, "cohesive_energy_eV_per_atom": 5.95, "band_gap_eV": 0.0, "states_at_fermi_level_per_eV_per_atom": 0.64, "unenhanced_sommerfeld_coefficient_mJ_per_K2_per_mol_of_atoms": 1.52, "density_g_per_cm3": 16.01, "volume_Å3_per_atom": 18.41, "magnetic_order": "none", "formation_energy_with_spin_orbit_eV_per_atom": -0.685, "band_gap_with_spin_orbit_eV": 0.0, "states_at_fermi_level_with_spin_orbit_per_eV_per_atom": 0.64, "dimensions_of_bonding": 3, "is_polar": false, "nearest_neighbours_Å": {"Pt–Pt": 2.68, "Ca–Pt": 3.08, "La–Pt": 3.12}, "neighbours": {"Ca": "18 Pt (6 at 3.08 to 3.10 and 12 at 3.47 to 3.48 Å)", "La": "18 Pt (4 at 3.12, 2 at 3.13 and 12 at 3.48 Å)", "Pt1": "8 Pt (4 at 2.70 and 4 at 2.71 Å) and 4 La at 3.48 Å [icosahedron]", "Pt2": "8 Pt (4 at 2.68 and 4 at 2.69 Å) and 4 Ca at 3.48 Å [distorted icosahedron]", "Pt3": "9 Pt (6 at 2.69 to 2.71 and 3 at 3.11 to 3.16 Å), 1 Ca at 3.08 Å and 2 La at 3.12 Å", "Pt4": "9 Pt (6 at 2.68 to 2.70 and 3 at 3.06 to 3.11 Å), 2 Ca at 3.10 Å and 1 La at 3.13 Å", "Pt5": "8 Pt (4 at 2.69 and 4 at 2.70 Å), 2 Ca at 3.47 Å and 2 La at 3.48 Å [icosahedron]"}, "lowest_mixture_of_other_formulas": [{"formula": "CaPt5", "space_group": "P6/mmm", "share_of_atoms": 0.5, "formation_energy_eV_per_atom": -0.589, "structure_is_from": "the Materials Project"}, {"formula": "LaPt5", "space_group": "P6/mmm", "share_of_atoms": 0.5, "formation_energy_eV_per_atom": -0.83, "structure_is_from": "the Materials Project"}], "energy_above_that_mixture_meV_per_atom": -1}, "structure": {"cell": {"a": 4.397, "b": 5.389, "c": 9.321}, "sites": [["Ca", "1a", 0, 0, 0], ["La", "1g", 0, 0.5, 0.5], ["Pt", "1d", 0.5, 0, 0.5], ["Pt", "1f", 0.5, 0.5, 0], ["Pt", "2q", 0, 0, 0.3304], ["Pt", "2r", 0, 0.5, 0.1642], ["Pt", "4v", 0.5, 0.2506, 0.2495]], "relaxed_in": "r²SCAN", "before_relaxation": {"source": "a calculated one from the Alexandria database", "space_group": "Pmmm", "cell": {"a": 4.423, "b": 5.442, "c": 9.377}, "sites": [["Ca", "1a", 0, 0, 0], ["La", "1g", 0, 0.5, 0.5], ["Pt", "1d", 0.5, 0, 0.5], ["Pt", "1f", 0.5, 0.5, 0], ["Pt", "2q", 0, 0, 0.3308], ["Pt", "2r", 0, 0.5, 0.1646], ["Pt", "4v", 0.5, 0.2508, 0.2502]]}}, "notes_on_the_results": {"notes": ["The relaxed crystal is itself among the listed phases, one from Alexandria.", "No lower state came from starting with parallel spins."]}, "run_times": {"relaxation_and_ground_state": ["The learned potential PET-MAD, first guess at the structure, which DFT may not use (12 atoms): 11 s on 4 vCPUs (AMD EPYC).", "Our DFT code, r²SCAN single point, 5 runs (12 atoms): from 14 s (144 k-points, light settings) to 33 s (392 k-points) on 4 vCPUs (AMD EPYC), summing to 1.9 min.", "Our DFT code, r²SCAN relaxation (12 atoms, 180 k-points, 4 steps): 9 s on 16 vCPUs (AMD EPYC).", "Our DFT code, r²SCAN single point with band energies (12 atoms, 210 k-points, bands at 195 k-points): 15 s on 16 vCPUs (AMD EPYC).", "Our DFT code, r²SCAN single point with density of states (12 atoms, 108 k-points, 864-point k-mesh for the density of states): 16 s on 16 vCPUs (AMD EPYC).", "Our DFT code, r²SCAN+SOC single point with density of states (12 atoms, 108 k-points, 864-point k-mesh for the density of states): 53 s on 16 vCPUs (AMD EPYC).", "Together these used 33 vCPU-minutes."]}}